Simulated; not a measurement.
{"formula": "Al4GeS7", "space_group": "Pmn2_1", "property": "refractive index and optical absorption", "method": {"name": "r²SCAN by independent particles, moved to HSE06's gap, without excitons, local fields, phonons or spin–orbit coupling", "program": "dft", "known_error": "In our tests on 54 crystals with direct gaps over 1.2 eV, it missed the refractive index measured below the gap by 3% on average, while Abbe numbers were about a quarter too high, and absorption near the edge was often only half the measured."}, "notes": ["The onsets share the error of HSE06's gap. In our tests on 150 semiconductors to which it gave 1 to 4 eV, HSE06 missed the measured gap by 0.3 eV on average, and was up to about 1 eV too narrow in ionic ones.", "Coordinates of k are in the reciprocal axes of the conventional cell.", "The remaining notes are on the crystal's structure and ground state.", "The gap in r²SCAN is typically 20 to 30% too narrow, by our tests."], "structure": {"cell": {"a": 15.062, "b": 6.283, "c": 6.061}, "sites": [["Al", "4b", 0.1219, 0.1763, 0], ["Al", "4b", 0.2497, 0.3281, 0.4698], ["Ge", "2a", 0, 0.6766, 0.6667], ["S", "2a", 0, 0.324, 0.8476], ["S", "4b", 0.1165, 0.825, 0.9052], ["S", "4b", 0.1253, 0.1848, 0.3623], ["S", "4b", 0.2456, 0.3288, 0.8528]], "relaxed_in": "r²SCAN", "starting_structure": "a calculated one from the Alexandria database"}, "values": {"refractive_index_at_long_wavelengths": 2.18, "electronic_permittivity": 4.74, "refractive_index_at_589_nm": 2.27, "refractive_index_at_589_nm_by_polarisation": {"along a": 2.29, "along b": 2.28, "along c": 2.24}, "birefringence_at_long_wavelengths": 0.05, "birefringence_at_589_nm": 0.058, "abbe_number": 17, "onset_of_direct_absorption_at_1_per_μm_eV": 3.78, "onset_above_band_gap_eV": 0.13, "onset_of_direct_absorption_at_10_per_μm_eV": 3.95, "direct_absorption_at_589_nm_per_μm": 0, "efficiency_of_an_ideal_solar_cell_0.5_μm_thick_by_direct_absorption_percent": 0.4}, "ground_state": {"method": "r²SCAN", "program": "dft", "energy_above_hull_meV_per_atom": 56, "magnetic_order": "none"}, "notes_on_the_results": {"notes": ["Every transition is moved up by 0.60 eV, which makes the least direct gap 3.68 eV, as in HSE06. The band gap in HSE06 is 3.65 eV, and without phonons nothing is absorbed between the two.", "The transition across r²SCAN's least direct gap, at the zone-boundary point k = (0.5, 0.5, 0.5), is weak: its Kane energy 2|p|²/m is 0.10 eV, as a mean over polarisations (0.01 along a, 0.00 along b and 0.30 along c). Several states lie at each end, and the Kane energy is summed over those at one end. The first transition at that point whose mean Kane energy is 1 eV or more lies 0.70 eV higher.", "Some polarisation reaches 1 per μm at 3.72 eV, and at 3.83 eV all of them do, a spread of 0.11 eV. By axis, it is first reached at 3.83 eV along a, 3.81 eV along b and 3.72 eV along c.", "Up to 11 eV, the mean ε₂, smoothed, has peaks of 3.7 at 4.4 eV, 8.0 at 7.1 eV and 8.1 at 7.8 eV."]}, "run_times": {"this_property": ["HSE06 single point with band energies (24 atoms, 12 k-points, bands at 10 k-points): 66 s on 16 vCPUs (AMD EPYC).", "r²SCAN single point with independent-particle optics, 2 runs (24 atoms, 32 k-points): 45 s (1 k-point for the optics, 47 empty bands) and 13 min (106 empty bands) on 4 vCPUs (AMD EPYC).", "Together these used 71 vCPU-minutes."]}}